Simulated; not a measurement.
{"formula": "V3NiAl", "space_group": "P2_1/m", "property": "Bader charges", "method": {"name": "r²SCAN, with Bader's analysis of the density", "program": "our DFT code", "known_error": "In our tests on over 100 crystals, our DFT code's and VASP's mean charges of an element differed by 0.01 e in the median, and by about 0.3 e at most, in perchlorates, where our DFT code's match a calculation with all the electrons."}, "notes": ["Sites are numbered by element in the order of the structure's list, and are given only where an element's atoms differ by 0.05 e or more.", "A Bader charge is not an oxidation state: in a salt it's usually smaller, and in an alloy it also counts how the atoms share the space.", "Our own script averages the atoms' charges, and gives any maximum of the density on a bond between two like atoms of a non-metal or metalloid to those atoms.", "Electrons between the atoms, as in an electride, count as an atom's unless the density has a maximum there.", "The remaining notes are on the crystal's structure and ground state.", "r²SCAN can give a metal moments that are too large, or that the real one lacks, and can choose the wrong order."], "values": {"mean_charges_e": {"V": 0.27, "Ni": -1.54, "Al": 0.73}, "charges_of_unlike_sites_e": {"V1": 0.15, "V2": 0.27, "V3": 0.39}, "mean_basin_volumes_Å3": {"V": 12.6, "Ni": 16.8, "Al": 10.4}}, "structure": {"cell": {"a": 5.008, "b": 4.135, "c": 6.471, "beta": 103.56}, "sites": [["V", "2e", 0.0549, 0.25, 0.3464], ["V", "2e", 0.6587, 0.25, 0.5456], ["V", "2e", 0.8455, 0.25, 0.9555], ["Ni", "2e", 0.4501, 0.25, 0.1536], ["Al", "2e", 0.2682, 0.25, 0.765]], "relaxed_in": "r²SCAN", "starting_structure": "a calculated one from the Alexandria database"}, "ground_state": {"method": "r²SCAN", "program": "our DFT code", "energy_above_hull_meV_per_atom": 54, "magnetic_order": "antiferromagnetic"}, "run_times": {"this_property": ["Our DFT code, r²SCAN single point with Bader charges (20 atoms, 320 k-points, spin-polarised): 78 s on 16 vCPUs (AMD EPYC)."]}}